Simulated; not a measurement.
{"formula": "ScHfNi2", "space_group": "Amm2", "property": "plasma frequency and Fermi velocity", "method": {"name": "r²SCAN", "program": "The DFT code and BoltzTraP2 26.3.1", "known_error": "In our tests on 28 metals, its plasma frequencies missed the measured ones by 13% in the median and were mostly too high, most of all in the magnets Fe and FeSn, at 1.7 and 2.6 times the measured."}, "notes": ["BoltzTraP2 interpolated the bands from 516 irreducible k-points. The sums over the Fermi surface are at 300 K, without spin–orbit coupling. The plasma frequency is Drude's, unscreened. All electrons are taken to have one mean free path λ, which isn't calculated. Correlations that make electrons heavier are left out."], "caution": "The crystal's structure or ground state is in some doubt; see the notes after the results.", "values": {"plasma_frequency_eV": 3.99, "rms_fermi_velocity_1e5_m_per_s": 4.17, "resistivity_times_mean_free_path_1e-16_ohm_m2": 13.3, "lowest_plasma_frequency_eV": 3.51, "highest_plasma_frequency_eV": 4.29, "resistivity_times_mean_free_path_along_best_axis_1e-16_ohm_m2": 11.3, "resistivity_times_mean_free_path_along_worst_axis_1e-16_ohm_m2": 16.9}, "structure": {"cell": {"a": 4.175, "b": 3.26, "c": 9.447}, "sites": [["Sc", "2a", 0, 0, 0], ["Hf", "2b", 0.5, 0, 0.2795], ["Ni", "2a", 0, 0, 0.7224], ["Ni", "2b", 0.5, 0, 0.5609]], "relaxed_in": "r²SCAN", "starting_structure": "a calculated one from the Alexandria database"}, "ground_state": {"method": "r²SCAN", "program": "dft", "energy_above_hull_meV_per_atom": 15, "magnetic_order": "none"}, "notes_on_the_results": {"notes": ["The plasma frequency is 4.29 eV along a, 4.12 along b and 3.51 along c, with a root mean square of 3.99. On their own k-mesh, these sums have 0.56 states per eV and atom at the Fermi level.", "The resistivity times λ is 11.3 × 10⁻¹⁶ Ω m² along a, 12.9 along b and 16.9 along c, with a harmonic mean of 13.3.", "The remaining notes are on the crystal's structure and ground state.", "Learned potentials relaxed some other structures of this formula and put them higher, and DFT didn't calculate them, so one may still be lower."]}, "run_times": {"this_property": ["r²SCAN single point with band energies, 3 runs (4 atoms, 756 k-points): from 21 s (bands at 204 k-points) to 37 s (bands at 320 k-points) on 4 vCPUs (AMD EPYC), summing to 81 s.", "BoltzTraP2, band interpolation and Boltzmann transport, 2 runs (4 atoms, 4 bands): 6 s (204 irreducible k-points) and 7 s (516 irreducible k-points) on 4 vCPUs (AMD EPYC).", "Together these used 6.3 vCPU-minutes."]}}